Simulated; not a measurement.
{"what": "Modifying a surface, as before an etch: added HBr, on bare bixbyite In₂O₃(111)", "coverage": "6 HBr molecules in the cell, which is 3.4 per nm², or 6 for each (1×1) cell of the unreconstructed face", "series": "The coverage changes, through 1, 3, 6, 9, 12 and 18 in the cell.", "method": "Plane-wave PAW DFT in our DFT code, with a smooth cutoff centred on 570 eV, a Γ-centred 2×2 mesh, a dipole correction, and Gaussian smearing of 0.02 eV, extrapolated to zero. Slabs and gases were relaxed in r²SCAN+rVV10. RPBE, rev-vdW-DF2 and HSE06 are single points on the r²SCAN+rVV10 structures and lattice, and of those only rev-vdW-DF2 has dispersion. The cell keeps the untreated lattice, so a modified layer can be strained. Energies have no zero-point, thermal or spin–orbit terms, and none is a barrier. Each slab's energy had a search for lower electronic states, spin-polarised ones included (a lighter one in HSE06). Each gas is the lowest of a few shapes, in each functional's own lowest spin, which needn't be the measured ground state.", "starting_surface": "In₄₈O₇₂, over 177.7 Å². The slab was cut from the bulk crystal, with 3 trilayers, of which the lowest is held. Its back is bare and relaxed.", "search": "Basin hopping with short anneals, on the learned potentials PET-MAD-XS and PET-MAD-S (1.6), which have no spin, tried 11,799 structures, with the added atoms on the surface, in its bonds and beneath it. The lowest structures with other added elements were also tried here, first on a learned potential. The surface's own atoms could move, but none was added or lost. A structure didn't count if a molecule had come off (but for a hydride that hydrogen bonds hold), if two like added atoms had bonded, if one lay among the held atoms, or if it stood over 6 Å above the starting top. DFT calculated 16 of them and relaxed 13, with PET-MAD-S choosing the optimiser's steps. The lowest in this cell needn't be the real surface's form, nor one that it can reach.", "known_errors": "This surface's values haven't been checked against measurements. On elemental metals, r²SCAN+rVV10 overbound 14 measured adatoms by a mean 12% of their bonds (0.41 eV), and RPBE erred by 5%. Against nine measured enthalpies of reactions among main-group gases, the bare electronic energies were off by a mean 2% (0.16 eV) in r²SCAN+rVV10, 8% in RPBE, 5% in rev-vdW-DF2 and 2% in HSE06. Against four of tungsten's fluorides, which also lack spin–orbit coupling, r²SCAN+rVV10 overbound by a mean 7% (0.9 eV). Removal energies haven't been checked against measurements, and aren't etch rates. They can jump by several eV between coverages, with how well the hole heals. Of about 1,600 whose remaining atoms another calculation also reached, a fifth were over 10% lower with the rest in its lowest known form. RPBE's removal energies can be far below the others'. In one test each on Si, TiN and HfO₂, relaxing the slabs in RPBE at its own volume raised them by 1, 5 and 19% (up to 0.65 eV), which closed under a fifth of that difference. A second search, twice as hard and from another seed, ended over 0.05 eV a cell above or below the first in 3 of 78 plain overlayers, and in 33 of 76 rebuilt layers. Those 33 differed by a median 3% of the mean reaction energy (0.04 eV), and four by over 10%. On the same structures and one k-point, VASP differed from our DFT code by a mean 0.7% in both 173 reaction energies (0.01 eV) and 100 removal energies (0.03 eV).", "lowest_structure_in_r²SCAN+rVV10": "The added atoms lie on the surface, and break none of its back bonds. Still whole: 0 of the 6 HBr.", "reaction_energies_eV (negative is downhill)": [{"reaction": "HBr(g) → HBr(surface, split or whole)", "mean_from_the_starting_surface": {"r²SCAN+rVV10": -2.3, "RPBE": -1.41, "rev-vdW-DF2": -1.98, "HSE06": -1.96}, "methods_on_its_sign": "they agree", "mean_from_3_to_6_in_the_cell": {"r²SCAN+rVV10": -1.7, "RPBE": -0.87, "rev-vdW-DF2": -1.44, "HSE06": -1.39}}], "taking_off_an_atom": {"about": "The energy to take one atom of the surface into the gas, alone or with ligands from within 5 Å. PET-MAD-S ranked up to 12 unlike atoms that have enough within that reach, mostly with only their own and the nearest others, and DFT relaxed what the easiest of those left behind. That had no further search, so each value is an upper bound on its reaction's energy in this cell. A lone atom was taken from a modified site. Bonds and moves are net changes, since a like atom can drop into the hole. Only these products were tried.", "from_this_surface": [{"leaves_as": "InBr₃(g)", "its_unpaired_electrons_in_r²SCAN+rVV10": 0, "energy_eV": {"r²SCAN+rVV10": 5.68, "RPBE": 2.51, "rev-vdW-DF2": 4.71, "HSE06": 4.04}, "methods_on_the_sign": "they agree", "bonds_cut": {"In–O": 5, "In–Br": 5}, "its_ligands": "It had 1 of its 3 ligands, and took 2 from other atoms.", "atoms_tried": 5, "largest_move_of_the_rest_Å": 1.2}, {"leaves_as": "H₂O(g)", "its_unpaired_electrons_in_r²SCAN+rVV10": 0, "energy_eV": {"r²SCAN+rVV10": 0.83, "RPBE": 0.33, "rev-vdW-DF2": 0.7, "HSE06": 0.57}, "methods_on_the_sign": "they agree", "bonds_cut": {"In–O": 3, "O–H": 1}, "net_bonds_gained_by_the_rest": {"In–Br": 3}, "its_ligands": "It had 1 of its 2 ligands, and took 1 from other atoms.", "atoms_tried": 12, "largest_move_of_the_rest_Å": 2.45}]}, "the_modified_layer": {"about": "All in r²SCAN+rVV10, as means over each group. For the surface's own atoms, two numbers are the values before and after the modification. Bonds are judged by distance. A back bond joins two of the starting surface's atoms, other than H and terminal groups, and counts as broken once it's 25% longer or another atom has gone into it. ICOHP (more negative for a stronger covalent bond, and not a bond energy) and the bond order ICOBI come from our DFT code's own, still provisional projection, and compare only between bonds of the same elements. Bader's charges are left out where their basins are in doubt. Löwdin's depend on the projection, and show only trends.", "added_atoms": [{"atoms": "3 Br, bonded to 2 In", "height_over_those_Å": 1.97, "Bader_charge_e": -0.58, "Löwdin_charge_e": -0.2, "Br–In": {"length_Å": 2.79, "range_Å": [2.68, 2.99], "ICOHP_eV": -2.98, "ICOBI": 0.45}}, {"atoms": "1 Br, held by hydrogen bonds alone", "Bader_charge_e": -0.7, "Löwdin_charge_e": -0.52}, {"atoms": "1 Br, bonded to 3 In", "height_over_those_Å": 1.98, "Bader_charge_e": -0.58, "Löwdin_charge_e": -0.19, "Br–In": {"length_Å": 2.93, "range_Å": [2.9, 2.95], "ICOHP_eV": -2.15, "ICOBI": 0.34}}, {"atoms": "1 Br, bonded to 1 In", "height_over_those_Å": 2.65, "Bader_charge_e": -0.6, "Löwdin_charge_e": -0.34, "Br–In": {"length_Å": 2.667, "ICOHP_eV": -3.94, "ICOBI": 0.6}}, {"atoms": "6 H, bonded to 1 O", "height_over_those_Å": 0.95, "Bader_charge_e": 0.6, "Löwdin_charge_e": 0.39, "H–O": {"length_Å": 0.982, "ICOHP_eV": -8.86, "ICOBI": 0.74}}], "lowest_and_highest_added_atom_over_the_starting_top_Å": [0.56, 2.29], "mean_distance_to_the_nearest_like_added_atom_Å": {"Br": 3.98, "H": 3.08}, "the_surface's_atoms": [{"atoms": "10 In, bonded to 1 Br of the added atoms", "rise_Å": 0.1, "Bader_charge_e": [1.89, 1.9], "change_of_Löwdin_charge_e": -0.09, "back_bonds_an_atom": {"before": 5.0, "kept": 5.0}, "kept_back_bonds": {"to": "O", "length_Å": [2.151, 2.193], "ICOHP_eV": [-3.83, -3.4], "ICOBI": [0.484, 0.411]}}, {"atoms": "6 O, bonded to 1 H of the added atoms", "rise_Å": 0.09, "Bader_charge_e": [-1.25, -1.28], "change_of_Löwdin_charge_e": 0.08, "back_bonds_an_atom": {"before": 3.0, "kept": 3.0}, "kept_back_bonds": {"to": "In", "length_Å": [2.137, 2.265], "ICOHP_eV": [-4.17, -2.8], "ICOBI": [0.537, 0.336]}}], "broken_back_bonds_in_the_cell": 0, "held_by_hydrogen_bonds_alone": {"Br⁻": 1}}, "levels_eV": {"about": "The edges are the highest filled and lowest empty levels on the mesh, from the vacuum over the top face. The whole slab's are often states of its untreated back, so the upper half's take only levels with a third or more of their weight above about the starting slab's middle, and can jump by 1 eV or more as a level crosses that share. They are a thin slab's, which may be surface states, and aren't the bulk's ionisation energy or electron affinity.", "edges": {"r²SCAN+rVV10": {"before": {"whole_slab": [-6.5, -5.09], "upper_half": [-6.5, -5.09]}, "after": {"whole_slab": [-7.2, -5.84], "upper_half": [-7.2, -5.84]}}, "HSE06": {"before": {"whole_slab": [-7.18, -4.8], "upper_half": [-7.18, -4.8]}, "after": {"whole_slab": [-7.66, -5.62], "upper_half": [-7.66, -5.62]}}}, "rise_of_the_vacuum_level_over_the_held_atoms'_potential": {"r²SCAN+rVV10": 0.87, "RPBE": 0.88, "rev-vdW-DF2": 0.74, "HSE06": 0.96}}, "other_structures": {"others_that_r²SCAN+rVV10_relaxed_to_within_0.01_to_0.2_eV_a_cell": 7, "some_with_other_sites_or_bonds (which needn't be the next lowest)": [{"r²SCAN+rVV10_energy_above_this_one_eV_a_cell": 0.13, "added_atoms": "6 H bonded to 1 O; 3 Br bonded to 1 In; 2 Br bonded to 2 In; 1 Br bonded to 3 In. Broken bonds of the surface's own: 0."}, {"r²SCAN+rVV10_energy_above_this_one_eV_a_cell": 0.57, "added_atoms": "6 H bonded to 1 O; 3 Br bonded to 2 In; 1 Br bonded to 1 In; 1 Br bonded to 3 In; 1 Br held by hydrogen bonds alone. Broken bonds of the surface's own: 1."}]}, "structure": {"about": "Relaxed in r²SCAN+rVV10, in Cartesian Å, and without its 58 deepest atoms.", "cell": [[14.324, 0.0, 0.0], [-7.162, 12.405, 0.0], [0.0, 0.0, 27.0]], "added": ["Br 12.43 1.13 12.23", "Br 7.24 6.15 11.82", "H -5.45 11.51 11.01", "Br 1.90 11.80 10.99", "Br 2.16 4.85 10.99", "Br -3.91 8.34 10.97", "H 5.48 11.62 10.95", "H -0.32 1.84 10.90", "Br 0.05 8.26 10.71", "H 11.11 2.32 10.70", "H 6.69 8.17 10.65", "H 5.57 5.27 10.51"], "others": ["O -5.52 11.44 10.05", "O 5.49 11.38 9.99", "O 0.03 1.93 9.97", "O 10.90 2.32 9.74", "O 6.85 8.37 9.71", "O 3.65 1.77 9.63", "O 5.47 5.17 9.54", "O 6.98 2.12 9.44", "O -1.92 4.99 9.42", "O -1.81 11.59 9.41", "O 3.81 8.15 9.39", "O 9.14 4.90 9.35", "In 7.50 6.21 9.17", "In 10.90 0.11 9.16", "In 8.80 9.40 9.11", "In 1.88 2.85 9.10", "In 8.89 2.89 9.00", "In 5.16 3.04 8.99", "In 7.23 0.01 8.93", "In -3.57 6.21 8.90", "In 7.14 12.40 8.90", "In 3.47 6.12 8.88", "In -1.69 9.61 8.74", "In -3.68 12.29 8.74", "In -1.54 3.05 8.74", "In 2.00 9.06 8.72", "In 5.27 9.49 8.72", "In -0.31 6.12 8.71", "O -1.97 7.56 8.34", "O 0.39 10.34 8.33", "O 1.57 6.91 8.31", "O 9.05 7.48 8.25", "O 9.16 0.85 8.20", "O 3.34 4.09 8.17", "O 3.56 10.67 8.13", "O -3.87 10.21 8.12", "O 0.35 3.95 8.12", "O 12.59 0.96 7.99", "O 7.19 10.44 7.98", "O 1.63 0.93 7.94", "O 7.04 6.02 7.09", "O 5.57 3.08 6.94", "O 8.87 3.25 6.92", "O 6.86 0.12 6.74", "O 3.83 6.42 6.73", "O 10.81 5.88 6.72", "O -1.94 3.37 6.59", "O 5.21 9.04 6.57", "O 3.90 0.00 6.56", "O -1.61 9.56 6.51", "O 1.93 9.01 6.50", "O -0.33 6.22 6.49", "In 8.96 6.96 6.17", "In 0.29 10.46 6.13", "In -2.05 7.43 6.13", "In 8.71 1.16 6.12", "In 1.74 6.92 6.11", "In 3.82 4.28 6.11", "In -3.56 10.32 5.98", "In 0.02 4.15 5.98", "In 3.55 10.33 5.98", "In 7.17 4.14 5.95"]}, "run_times": ["r²SCAN+rVV10 relaxation of the starting surface in our DFT code, with other functionals' single points (120 atoms): 1,735 s on 16 vCPUs (Intel Xeon).", "r²SCAN+rVV10 relaxations of a gas in our DFT code, with other functionals' single points, 3 runs (2 to 4 atoms): 99 to 800 s each on 8 vCPUs (AMD EPYC).", "relaxations with the treatment undone, on the learned potential PET-MAD-S (1.6): 34 s on 16 vCPUs (Intel Xeon 6975P-C).", "HSE06 single points in our DFT code, from r²SCAN+rVV10's states (120 atoms): 53 s on one H200.", "basin hopping on the learned potentials PET-MAD-XS and PET-MAD-S (1.6), 2 runs (132 atoms): 3,438 to 3,769 s each on 16 vCPUs (AMD EPYC, Intel Xeon).", "r²SCAN+rVV10 relaxations of a coverage's candidates in our DFT code, with other functionals' single points (132 atoms): 8,068 s on 16 vCPUs (Intel Xeon).", "relaxations with a learned potential, and not DFT (132 atoms): 3 s on one shared H100.", "r²SCAN+rVV10 relaxations of the surfaces that products leave behind, in our DFT code, with other functionals' single points (128 atoms): 2,027 s on 16 vCPUs (AMD EPYC).", "HSE06 single points in our DFT code, from r²SCAN+rVV10's states (132 atoms): 7,370 s on 32 vCPUs (Intel Xeon)."]}